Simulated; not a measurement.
{"material": "amorphous SiO₂/largely crystalline HfO₂ with an oxide layer of 75% Nb and 25% Mg", "family": "dipole layers between amorphous silica and largely crystalline hafnia", "design": {"dopant": "Mg", "codopant": "Nb", "share": 75}, "added_cations_1e14_per_cm2": {"Mg": 1.81, "Nb": 5.44}, "method": "Learned potentials made this structure. NEP89 quenched the two films, and PET-MAD relaxed them, and then, with every mass set to 25 u, melted the middle of the stack at 5000 K, held it at 3200 K for 4.5 ps, cooled it to 1400 K in 9 ps and then to 100 K, and relaxed it. r²SCAN at 500 eV (PAW, Γ point, dipole correction) then relaxed it for up to 12 steps, towards 0.12 eV/Å. Atoms tagged 0 stayed where the potentials put them, and those tagged 2 moved as one body. The undoped stacks' and crystalline oxides' values were calculated beforehand in the DFT code, with the same PAW files. A threshold shift is the vacuum step of a blank, which is the same stack with a layer of HfO₂, less this stack's.", "check_against_measurements": "This method missed its check: for six elements, differences between mean shifts were 0.32 V off, where 0.25 was allowed and predicting no change gives 0.44. That supports a large change's direction, and not its size. The other quantities are unchecked. No measured shift was compared for Nb.", "limits": "There is no silicon channel, gate metal or fixed charge, and the layer was put at the interface by hand. The potentials have no explicit long-range electrostatics. PET-MAD's energies favour large dipoles more than r²SCAN's do, so it probably exaggerates differences between layers. The slab's free faces can set its gap. The melt's height is fixed by an assumed volume for each oxide, which the added thickness mostly repeats.", "note": "This is one small glass. Its step scatters from glass to glass by 0.6 to 1.2 V, depending on the layer, so only the mean of many is a prediction. A state's shares are as the DFT code divides it among the atoms, and another division would give other shares.", "zero_of_the_shifts": "The blank only adds HfO₂ to HfO₂, which should shift nothing, yet its vacuum step lies 0.26 ± 0.05 V from that of the stack with no layer, for an unknown cause. So the zero of these shifts is unsure by about that much, and those from the blank were mostly more negative than the measured ones. This layer's mean shift is negative from the blank and positive from the stack with no layer, so the calculation doesn't show which way it moves a threshold.", "threshold_shift_of_all_cells_V": {"mean": -0.23, "standard_error": 0.07, "cells": 128, "mean_from_the_stack_with_no_layer": 0.035}, "r2SCAN": {"vacuum_step_hafnia_less_silica_eV": -1.046, "slab_gap_eV": 3.209, "highest_filled_state_shares": {"O": 0.95, "Si": 0.0, "Hf": 0.05, "Nb": 0.0, "Mg": 0.0}, "lowest_empty_state_shares": {"O": 0.39, "Si": 0.01, "Hf": 0.07, "Nb": 0.54, "Mg": 0.0}, "threshold_shift_V": -0.474, "largest_force_left_eV_per_angstrom": 0.085, "dopants": {"Mg": {"effective_coordination_number": 3.42, "oxygen_bond_angstrom": 1.951, "share_of_its_oxygens_on_Si": 0.33, "share_of_its_oxygens_on_Hf": 0.0}, "Nb": {"effective_coordination_number": 4.69, "oxygen_bond_angstrom": 1.924, "share_of_its_oxygens_on_Si": 0.15, "share_of_its_oxygens_on_Hf": 0.74}}, "Si_O_Si_bridges": 45, "oxygens_on_one_Si": 6, "O_O_bonds": 0}, "structure_from_the_learned_potentials": {"cell_angstrom": [10.5, 10.5, 30.0], "elements": "O Si O Si O O O Si O O Si Si O O Si Si O Si O Si O O O O O O Si O O Si Si O Si O O O O O O O O O Si O Si Si Si Si O O O O O O O O Si Si O O O O Si Si O O Si O O O O Si O O Hf O Hf O O O O O O O Hf Hf O Hf O O O O O O O O O O O Hf O Hf O O O Hf Hf O Hf O Hf O O O O Hf O O O O O Hf Hf Hf O Hf O Hf O O O O O Hf Hf O Hf Hf Hf O Hf O Hf O Nb O O Nb Mg Nb O O O Nb O O O O O O Mg Nb Nb O O O O O O", "tags": "1001101011100111000101100011100111001000000110010111100010001011001111101211211111111112221221112222222121112221222121212221111122212112222111221111111111111111111111111", "positions_angstrom": [[6.271, 1.568, 12.589], [8.084, 5.656, 6.9], [2.458, 1.23, 8.096], [0.652, 1.594, 12.205], [4.105, 6.226, 10.262], [4.621, 7.228, 5.805], [2.524, 3.073, 10.118], [8.967, 0.831, 7.484], [3.771, 7.084, 12.844], [6.135, 7.988, 10.801], [2.951, 3.421, 11.628], [7.81, 8.662, 7.101], [7.625, 8.585, 8.734], [8.243, 6.468, 10.876], [3.103, 6.384, 11.525], [6.616, 9.211, 9.854], [8.011, 5.58, 8.528], [2.859, 3.557, 6.067], [8.404, 7.239, 6.573], [5.008, 6.408, 13.725], [5.014, 1.647, 7.542], [8.128, 6.836, 16.525], [9.749, 2.325, 11.897], [6.356, 9.006, 6.469], [0.539, 3.223, 8.264], [4.599, 8.04, 8.268], [6.025, 2.729, 11.486], [9.554, 4.375, 10.469], [6.21, 6.164, 12.67], [5.016, 5.669, 6.219], [3.93, 6.607, 8.694], [7.194, 10.241, 10.984], [1.227, 7.397, 9.514], [1.824, 4.49, 16.918], [9.648, 1.973, 6.535], [4.716, 5.544, 7.796], [0.975, 0.684, 10.886], [10.43, 6.488, 9.252], [6.643, 5.344, 6.135], [5.637, 10.237, 9.058], [2.336, 6.854, 8.452], [2.965, 3.714, 7.678], [6.07, 1.26, 8.689], [7.332, 3.652, 11.605], [7.139, 7.144, 11.785], [10.417, 3.417, 6.745], [4.815, 8.59, 6.739], [9.24, 9.14, 12.693], [9.85, 0.458, 8.778], [9.694, 9.352, 11.134], [8.426, 10.485, 13.214], [1.984, 2.488, 12.527], [1.807, 7.234, 11.053], [3.967, 4.629, 5.472], [7.546, 1.38, 8.042], [0.984, 8.976, 9.344], [6.957, 0.127, 12.542], [3.644, 0.997, 6.954], [3.87, 9.921, 6.524], [9.304, 4.615, 6.515], [2.557, 4.944, 12.003], [1.226, 3.705, 5.763], [9.077, 5.723, 9.74], [8.957, 3.754, 11.863], [8.76, 9.914, 6.696], [3.258, 1.998, 5.707], [0.077, 10.149, 10.005], [8.04, 8.038, 12.78], [5.92, 2.216, 9.962], [9.241, 4.529, 13.208], [0.427, 0.768, 13.573], [2.073, 2.758, 8.63], [4.517, 5.655, 17.293], [3.219, 9.162, 22.706], [6.215, 6.777, 17.113], [8.364, 7.667, 20.937], [1.466, 8.047, 22.992], [9.734, 8.118, 18.827], [1.686, 0.146, 20.414], [1.762, 5.398, 20.041], [3.324, 8.21, 19.079], [6.512, 7.754, 18.803], [4.976, 2.603, 20.823], [1.241, 7.832, 20.795], [3.373, 1.404, 20.334], [3.33, 6.614, 20.428], [5.079, 7.901, 20.908], [10.217, 0.134, 24.095], [8.466, 4.232, 24.521], [4.965, 4.231, 24.528], [1.402, 7.38, 17.752], [8.468, 1.426, 24.47], [1.469, 9.486, 24.519], [4.872, 5.46, 20.27], [7.091, 10.347, 19.064], [8.489, 2.075, 20.925], [10.216, 9.162, 22.706], [8.465, 9.484, 24.521], [4.966, 6.675, 24.471], [3.218, 5.382, 24.097], [10.214, 1.385, 22.51], [3.219, 0.131, 24.098], [1.464, 6.676, 24.464], [5.021, 0.064, 20.825], [1.463, 1.427, 24.467], [10.398, 1.517, 20.421], [9.93, 6.613, 20.347], [4.767, 8.46, 16.983], [6.717, 0.132, 24.097], [3.219, 3.912, 22.706], [8.465, 2.796, 22.995], [5.61, 7.364, 14.934], [6.713, 3.913, 22.707], [3.218, 1.385, 22.515], [4.967, 9.483, 24.524], [1.318, 3.973, 18.795], [6.711, 6.636, 22.515], [10.064, 0.11, 19.023], [6.714, 9.164, 22.705], [1.512, 2.7, 20.846], [10.216, 6.634, 22.511], [8.465, 8.047, 22.995], [6.715, 5.381, 24.099], [1.142, 9.138, 19.202], [10.076, 3.0, 19.003], [8.692, 9.902, 17.723], [1.924, 9.078, 15.292], [5.179, 9.284, 19.316], [1.469, 4.234, 24.521], [3.218, 6.635, 22.513], [4.97, 1.426, 24.473], [2.619, 2.424, 18.604], [8.468, 6.673, 24.465], [3.239, 1.282, 16.984], [6.675, 6.347, 20.361], [10.218, 3.91, 22.706], [4.967, 8.045, 22.996], [1.468, 2.796, 22.993], [10.218, 5.382, 24.094], [10.081, 5.575, 18.426], [6.618, 1.437, 20.356], [4.284, 0.535, 18.574], [4.966, 2.795, 22.998], [6.715, 1.387, 22.513], [5.651, 9.411, 15.277], [7.148, 2.619, 18.743], [8.436, 5.139, 20.342], [3.492, 4.767, 16.075], [9.438, 4.628, 15.023], [2.789, 8.191, 16.808], [0.081, 6.203, 15.408], [7.138, 9.583, 16.27], [10.416, 8.752, 13.701], [8.309, 4.0, 18.468], [2.127, 9.932, 17.6], [4.553, 3.322, 11.841], [1.551, 1.258, 15.879], [5.924, 9.707, 13.42], [2.771, 6.75, 15.519], [6.906, 5.345, 18.38], [1.239, 7.454, 14.33], [9.943, 6.939, 16.99], [0.387, 10.469, 15.286], [4.502, 5.04, 14.4], [9.435, 0.652, 16.31], [4.47, 0.232, 15.673], [3.99, 2.989, 16.201], [8.684, 4.006, 16.684], [10.007, 8.82, 16.459]]}, "structure_after_r2SCAN": {"cell_angstrom": [10.5, 10.5, 30.0], "elements": "O Si O Si O O O Si O O Si Si O O Si Si O Si O Si O O O O O O Si O O Si Si O Si O O O O O O O O O Si O Si Si Si Si O O O O O O O O Si Si O O O O Si Si O O Si O O O O Si O O Hf O Hf O O O O O O O Hf Hf O Hf O O O O O O O O O O O Hf O Hf O O O Hf Hf O Hf O Hf O O O O Hf O O O O O Hf Hf Hf O Hf O Hf O O O O O Hf Hf O Hf Hf Hf O Hf O Hf O Nb O O Nb Mg Nb O O O Nb O O O O O O Mg Nb Nb O O O O O O", "tags": "1001101011100111000101100011100111001000000110010111100010001011001111101211211111111112221221112222222121112221222121212221111122212112222111221111111111111111111111111", "positions_angstrom": [[6.304, 1.588, 12.578], [8.084, 5.656, 6.9], [2.458, 1.23, 8.096], [0.633, 1.603, 12.195], [4.109, 6.217, 10.256], [4.621, 7.228, 5.805], [2.525, 3.072, 10.114], [8.967, 0.831, 7.484], [3.772, 7.108, 12.808], [6.142, 7.998, 10.792], [2.943, 3.419, 11.626], [7.81, 8.662, 7.101], [7.625, 8.585, 8.734], [8.265, 6.482, 10.868], [3.101, 6.383, 11.508], [6.624, 9.221, 9.852], [8.011, 5.58, 8.528], [2.859, 3.557, 6.067], [8.404, 7.239, 6.573], [5.011, 6.437, 13.685], [5.014, 1.647, 7.542], [8.169, 6.839, 16.414], [9.724, 2.333, 11.909], [6.356, 9.006, 6.469], [0.539, 3.223, 8.264], [4.599, 8.04, 8.268], [6.022, 2.739, 11.478], [9.54, 4.353, 10.424], [6.214, 6.168, 12.639], [5.016, 5.669, 6.219], [3.93, 6.607, 8.694], [7.216, 10.256, 10.963], [1.224, 7.399, 9.509], [1.854, 4.568, 16.888], [9.648, 1.973, 6.535], [4.716, 5.544, 7.796], [0.966, 0.712, 10.864], [10.43, 6.488, 9.252], [6.643, 5.344, 6.135], [5.637, 10.237, 9.058], [2.336, 6.854, 8.452], [2.965, 3.714, 7.678], [6.07, 1.26, 8.689], [7.319, 3.679, 11.579], [7.15, 7.152, 11.769], [10.417, 3.417, 6.745], [4.815, 8.59, 6.739], [9.239, 9.147, 12.692], [9.85, 0.458, 8.778], [9.698, 9.36, 11.133], [8.418, 10.485, 13.212], [1.958, 2.503, 12.522], [1.804, 7.229, 11.043], [3.967, 4.629, 5.472], [7.546, 1.38, 8.042], [0.984, 8.976, 9.344], [6.961, 0.135, 12.52], [3.644, 0.997, 6.954], [3.87, 9.921, 6.524], [9.304, 4.615, 6.515], [2.559, 4.947, 11.996], [1.226, 3.705, 5.763], [9.08, 5.723, 9.732], [8.944, 3.766, 11.83], [8.76, 9.914, 6.696], [3.258, 1.998, 5.707], [0.078, 10.153, 10.003], [8.041, 8.043, 12.772], [5.911, 2.215, 9.958], [9.24, 4.601, 13.135], [0.417, 0.737, 13.531], [2.073, 2.758, 8.63], [4.55, 5.729, 17.241], [3.222, 9.234, 22.624], [6.265, 6.833, 17.046], [8.379, 7.738, 20.853], [1.47, 8.12, 22.91], [9.732, 8.142, 18.743], [1.694, 0.221, 20.32], [1.786, 5.465, 19.978], [3.339, 8.266, 18.97], [6.546, 7.832, 18.716], [4.976, 2.673, 20.734], [1.257, 7.903, 20.715], [3.373, 1.468, 20.247], [3.348, 6.688, 20.348], [5.086, 7.977, 20.819], [10.221, 0.206, 24.013], [8.47, 4.304, 24.439], [4.968, 4.304, 24.446], [1.416, 7.414, 17.706], [8.472, 1.498, 24.388], [1.473, 9.558, 24.436], [4.888, 5.539, 20.187], [7.08, 10.428, 18.981], [8.486, 2.167, 20.838], [10.22, 9.234, 22.623], [8.469, 9.556, 24.438], [4.97, 6.747, 24.389], [3.222, 5.454, 24.015], [10.218, 1.457, 22.428], [3.222, 0.203, 24.015], [1.467, 6.748, 24.382], [5.02, 0.138, 20.74], [1.466, 1.5, 24.385], [10.387, 1.582, 20.341], [9.94, 6.669, 20.282], [4.796, 8.522, 16.918], [6.721, 0.204, 24.015], [3.223, 3.984, 22.624], [8.469, 2.868, 22.913], [5.606, 7.4, 14.88], [6.716, 3.985, 22.625], [3.222, 1.457, 22.433], [4.971, 9.555, 24.442], [1.323, 4.029, 18.75], [6.715, 6.708, 22.433], [10.028, 0.127, 19.009], [6.718, 9.236, 22.623], [1.504, 2.773, 20.756], [10.22, 6.706, 22.428], [8.469, 8.119, 22.912], [6.719, 5.453, 24.017], [1.134, 9.209, 19.134], [10.08, 3.036, 18.914], [8.687, 9.916, 17.674], [1.961, 9.112, 15.231], [5.195, 9.36, 19.233], [1.473, 4.306, 24.438], [3.222, 6.707, 22.431], [4.974, 1.498, 24.391], [2.62, 2.484, 18.522], [8.472, 6.745, 24.382], [3.236, 1.346, 16.903], [6.692, 6.42, 20.282], [10.222, 3.982, 22.623], [4.97, 8.117, 22.914], [1.472, 2.868, 22.911], [10.221, 5.454, 24.012], [10.102, 5.607, 18.367], [6.615, 1.518, 20.275], [4.25, 0.572, 18.492], [4.97, 2.867, 22.915], [6.719, 1.459, 22.431], [5.65, 9.458, 15.225], [7.121, 2.695, 18.66], [8.453, 5.203, 20.274], [3.52, 4.821, 16.041], [9.368, 4.744, 14.955], [2.812, 8.227, 16.772], [0.122, 6.235, 15.348], [7.159, 9.584, 16.203], [10.411, 8.75, 13.697], [8.32, 4.047, 18.398], [2.093, 9.974, 17.505], [4.541, 3.304, 11.84], [1.554, 1.316, 15.803], [5.906, 9.712, 13.356], [2.798, 6.797, 15.475], [6.935, 5.423, 18.318], [1.28, 7.49, 14.277], [9.981, 6.965, 16.929], [0.409, 10.476, 15.267], [4.502, 5.069, 14.352], [9.452, 0.666, 16.294], [4.506, 0.308, 15.618], [4.02, 3.048, 16.153], [8.676, 4.049, 16.617], [10.053, 8.849, 16.415]]}, "run_times": ["melt and quench of 2 cells with the learned potential PET-MAD, 64 runs (169 atoms): 3,470 to 7,090 s each on 4 vCPUs (AMD EPYC, Intel Xeon).", "r²SCAN relaxation, 128 runs (169 atoms): 114 to 1,054 s each on 16 vCPUs (AMD EPYC, Intel Xeon).", "HSE06 single point, 4 runs (169 atoms): 475 to 845 s each on 16 vCPUs (AMD EPYC, Intel Xeon)."]}